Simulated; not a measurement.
{"formula": "Nb2BSb", "space_group": "P6_3/mmc", "property": "Bader charges", "method": {"name": "r²SCAN, with Bader's analysis of the density", "program": "our DFT code", "known_error": "In our tests on over 100 crystals, our DFT code's and VASP's mean charges of an element differed by 0.01 e in the median, and by about 0.3 e at most, in perchlorates, where our DFT code's match a calculation with all the electrons."}, "notes": ["A Bader charge is not an oxidation state: in a salt it's usually smaller, and in an alloy it also counts how the atoms share the space.", "Our own script averages the atoms' charges, and gives any maximum of the density on a bond between two like atoms of a non-metal or metalloid to those atoms.", "Electrons between the atoms, as in an electride, count as an atom's unless the density has a maximum there.", "The values leave out spin–orbit coupling."], "structure": {"cell": {"a": 3.439, "c": 12.894}, "sites": [["Nb", "4f", "1/3", "2/3", 0.5903], ["B", "2a", 0, 0, 0], ["Sb", "2c", "1/3", "2/3", 0.25]], "relaxed_in": "r²SCAN", "starting_structure": "a calculated one from the Open Quantum Materials Database"}, "values": {"mean_charges_e": {"Nb": 1.19, "B": -1.6, "Sb": -0.79}, "mean_basin_volumes_Å3": {"Nb": 14.1, "B": 13.1, "Sb": 24.7}}, "ground_state": {"method": "r²SCAN", "program": "our DFT code", "energy_above_hull_meV_per_atom": 75, "magnetic_order": "none"}, "run_times": {"this_property": ["Our DFT code, r²SCAN single point with Bader charges (8 atoms, 784 k-points): 21 s on 4 vCPUs (AMD EPYC)."]}}